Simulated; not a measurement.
{"formula": "BaSr3Co4O12", "space_group": "P1", "property": "electronic permittivity and Born charges", "method": {"name": "HSE06 perturbation theory, with the ions held, on the structure from r²SCAN+U (U = 2.3 eV on Co)", "program": "dft", "known_error": "In our tests of HSE06 on 15 magnetic insulators, beside four in which it gave no value or didn't finish, the electronic permittivity was typically 6% from the measured one, and no crystal's mean error was much over 10%, except in two compounds of Eu, whose values were 20 and 51% too high."}, "notes": ["The remaining notes are on the crystal's structure and ground state.", "In our tests on oxides, the gap in r²SCAN with a U missed measured ones by 0.5 eV on average, and was about as often too wide as too narrow.", "r²SCAN+U can choose the wrong magnetic order, or give one to a crystal that really has none.", "With a U, an order of the d orbitals can distort a crystal far more than it really does."], "caution": "The crystal's structure or ground state is in some doubt; see the notes after the results.", "structure": {"cell": {"a": 4.857, "b": 5.493, "c": 9.394, "alpha": 90.08, "beta": 90.68, "gamma": 90.03}, "sites": [["Ba", "1a", 0, 0, 0], ["Sr", "1a", 0.012, 0.5001, 0.5017], ["Sr", "1a", 0.5037, 0.4985, 0.1692], ["Sr", "1a", 0.5166, 0.9992, 0.6674], ["Co", "1a", 0.1762, 0.4996, 0.8305], ["Co", "1a", 0.3529, 0.9995, 0.3407], ["Co", "1a", 0.6762, 0.4997, 0.8301], ["Co", "1a", 0.8533, 0.9998, 0.3405], ["O", "1a", 0.095, 0.2271, 0.2662], ["O", "1a", 0.1063, 0.772, 0.2662], ["O", "1a", 0.119, 0, 0.4923], ["O", "1a", 0.4082, 0.4998, 0.6797], ["O", "1a", 0.4323, 0.7233, 0.9081], ["O", "1a", 0.4355, 0.2757, 0.9077], ["O", "1a", 0.5893, 0.0002, 0.1886], ["O", "1a", 0.6078, 0.2251, 0.4153], ["O", "1a", 0.6177, 0.7742, 0.415], ["O", "1a", 0.9141, 0.7223, 0.7521], ["O", "1a", 0.9174, 0.277, 0.7519], ["O", "1a", 0.9365, 0.4999, 0.9828]], "relaxed_in": "r²SCAN+U (U = 2.3 eV on Co)", "starting_structure": "a calculated one from the Materials Project"}, "values": {"electronic_permittivity": null, "refractive_index": null, "principal_refractive_indices": null, "birefringence": null, "reflectance_below_the_gap": null, "electronic_polarisability_Å3_per_formula_unit": null, "electronic_permittivity_tensor": null, "born_charges_e": null}, "ground_state": {"method": "r²SCAN+U", "program": "dft", "energy_above_hull_meV_per_atom": 8, "magnetic_order": "ferrimagnetic"}, "notes_on_the_results": {"notes": ["No permittivity is given. In HSE06 the crystal doesn't keep its magnetic order.", "The remaining notes are on the crystal's structure and ground state.", "The crystal's relaxation moved far from the starting structure.", "The crystal's structure is within 0.1 Å of space group Pm.", "The crystal's relaxation began in space group Pmm2 with 20 atoms in the primitive cell, and didn't keep that symmetry.", "Its opposed Co moments are equal, as in an antiferromagnet, and it counts as ferrimagnetic only because no symmetry relates their sites.", "The pattern of the opposed spins is in doubt, since the order that was lowest in rougher runs seems to lack a change of structure by which the ground state gained."]}, "run_times": {"this_property": ["HSE06 single point (20 atoms, 16 k-points, spin-polarised): 27 min on 16 vCPUs (AMD EPYC)."]}}